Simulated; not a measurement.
{"formula": "SrLa5F17", "space_group": "Cm", "property": "lattice thermal conductivity", "of": {"temperature_K": 300}, "method": {"name": "harmonic phonons by finite displacements in r²SCAN", "program": "Our DFT code for the forces and phonopy 4.13 for the interpolation, with our own scripts for the force constants and sums", "known_error": "In our tests of r²SCAN, 11 of 136 crystals with a measured structure had an imaginary mode, and in 7 crystals whose lowest mode was at 20i to 73i cm⁻¹, VASP's lay within 9 cm⁻¹ of it."}, "notes": ["Wavevectors q are in the reciprocal axes of the conventional cell.", "The remaining notes are on the crystal's structure and ground state.", "The gap of a halide in r²SCAN is typically 25 to 35% too narrow, by our tests."], "caution": "Some of these results are doubtful; see the notes after them.", "values": {"conductivity_W_per_m_K": null}, "structure": {"cell": {"a": 7.11, "b": 12.585, "c": 7.345, "beta": 90.36}, "sites": [["Sr", "2a", -0.0013, 0, -0.0011], ["La", "2a", 0.3422, 0, 0.4693], ["La", "4b", 0.006, 0.3367, 0.9632], ["La", "4b", 0.3191, 0.3262, 0.4651], ["F", "2a", 0.0234, 0, 0.3502], ["F", "2a", 0.2686, 0, 0.783], ["F", "2a", 0.3804, 0, 0.1366], ["F", "2a", 0.6597, 0, 0.8869], ["F", "2a", 0.6791, 0, 0.4496], ["F", "4b", 0.0099, 0.3497, 0.6342], ["F", "4b", 0.1547, 0.163, 0.5162], ["F", "4b", 0.1725, 0.1732, 0.0171], ["F", "4b", 0.2997, 0.3619, 0.147], ["F", "4b", 0.3541, 0.3225, 0.7928], ["F", "4b", 0.4763, 0.1832, 0.3004]], "relaxed_in": "r²SCAN", "starting_structure": "a calculated one from the Alexandria database"}, "ground_state": {"method": "r²SCAN", "program": "our DFT code", "energy_above_hull_meV_per_atom": 28, "magnetic_order": "none"}, "notes_on_the_results": {"notes": ["No conductivity was calculated, since the Boltzmann equation needs every phonon to be real.", "There are imaginary modes at 1 of the 6 wavevectors that were calculated. The lowest calculated mode is 27i cm⁻¹ at q = (0, 0, 1/2). It has 68% of its kinetic energy on F and 32% on La. F moves furthest. So the crystal would distort at 0 K, unless zero-point motion prevents it. Heat can make such a structure stable, which harmonic phonons can't show."]}, "run_times": {"this_property": ["Our DFT code, r²SCAN single point (23 atoms, 48 k-points): 80 s on 4 vCPUs (Intel Xeon).", "Our DFT code, r²SCAN single point, 328 runs: from 7 s (23 atoms, 48 k-points) to 83 s (46 atoms, 24 k-points) on 16 vCPUs, summing to 2.5 h.", "Our DFT code, r²SCAN DFPT permittivity and Born charges with their ground state (23 atoms, 36 k-points, further k-points of its own for the field's response): 15 s on 16 vCPUs (AMD EPYC).", "phonopy, phonon spectrum and thermal properties from given force constants (23 atoms): 12 s on 4 vCPUs (AMD EPYC).", "phonopy, phonon density of states from given force constants (23 atoms): 5 s on 4 vCPUs (AMD EPYC).", "Together these used 40 vCPU-hours."]}}